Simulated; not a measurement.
{"property": "capture of carriers at a defect's level", "host": "hafnon, HfSiO₄", "formula": "HfSiO4", "space_group": "I4_1/amd", "defect": "an interstitial H", "symbol": "H_i", "level": "(+1/0)", "series": ["Capture at the levels of H_i in hafnon, HfSiO₄", "Capture at the (+1/0) level of H_i in hafnon, HfSiO₄, alone and with a neighbouring defect", "Capture at the (+1/0) level of interstitials in hafnon, HfSiO₄", "Capture at the (+1/0) level of interstitial H, in several hosts"], "method": "Every value is calculated by DFT, and not measured, in our plane-wave PAW DFT code. Each is under its method's name: the screened hybrid HSE06; DD-r²SCAN, which is r²SCAN with a share of 1/ε∞ = 0.269 of unscreened exact exchange; the middle-range hybrid HISS; or plain r²SCAN, whose gap is too narrow. The cell has 180 sites, on r²SCAN's lattice, with one mean-value k-point and smooth cutoffs centred on 510 eV (HSE06 and HISS) and 540 eV (DD-r²SCAN and r²SCAN). Each charge's start came from a search of many sites, shapes and spins in r²SCAN and HSE06, on an earlier build. HSE06 relaxed those starts. To find two states that a downhill path joins, one charge's structure is then given the other charge and relaxed. Each method relaxed both states at those spins, and followed each along the line through the minima, with closed shells kept unpolarised. Lower electronic states were searched for at both minima's structures, and not at the other points. The points take a looser SCF tolerance than the default, which moved a test's energy by under 0.2 meV. Where the carrier leaves its orbital on the defect, the difference of the two curves is extended as a straight line. Levels have Kumagai and Oba's correction (Phys. Rev. B 89, 195205), and count from that method's own band edges. The ions beyond the cell are added, as a second vibration that a point charge displaces, to the relaxation energies, Huang–Rhys factors, light, barriers and cross-sections. Cross-sections follow Alkauskas, Yan and Van de Walle (Phys. Rev. B 90, 075202), on each method's anharmonic curves. All take HSE06's electron–phonon coupling with the bands within 26 meV of the edge, uncorrected for the cell's charge, and a point charge's Sommerfeld factor at HSE06's harmonic mean mass. That analysis is by our own code. There is no spin–orbit coupling, dispersion term, vibrational entropy or narrowing of the gap by vibrations.", "lab_check": {"result": "This kind missed most of the marks that were set before it was compared with measurements. Only its levels passed. The figures are HSE06's, mostly for Si, Ge and GaN, and no gate oxide or silicon nitride was checked.", "levels": "Passed in HSE06 and DD-r²SCAN, and missed in the other two. 55 of 57 were found, and missed by 0.13 eV on average (10% of the gap), and by up to 0.67. DD-r²SCAN's missed by 0.13, HISS's by 0.18 and r²SCAN's by 0.28. Differences within a host missed by 0.14 eV, which is 90% of their mean size, though those over 0.2 eV had the right sign in 93% of pairs. The only three in oxides (Ga₂O₃ and ZnO) were all about 0.4 eV too shallow (34 to 71% of their depth). HSE06's gaps of GaN and AlN are 8% too narrow, and the other hybrids' 5 to 16% too wide. Oxides' gaps may be further off.", "relaxation_energies": "Missed. 20 were too large by 0.17 eV on average (53% of the measured mean), as an offset and not a factor, and the other hybrids' were larger still. In GaN about 0.07 eV of that comes from how the measured ones are defined. Changes within a host were good to 28%, and those over 0.1 eV had the right sign in 96% of pairs. Ten phonon energies were 37% too low, largely as they leave out the ions beyond the cell.", "light": "Missed. All 16 energies were too low, by 0.45 eV on average (17%; DD-r²SCAN's missed by 12% and HISS's by 11%) and by up to 1.3 in ZnO, though changes over 0.2 eV within a host all had the right sign. Ten widths in GaN were within 11% on average, but their order was unreliable.", "cross_sections": "Missed badly. 30 of 44 got a value. The 16 that release under three times their relaxation energy were off by a median factor of 10, and by up to 10⁵. The other 14 were off by a median factor of about 6,000, and by up to 10¹⁰ or more, nearly all too low, as were all 7 at attractive centres.", "barriers": "Missed. The cross-sections' own had a value for only 11, which missed by 0.02 eV on average, or as much as their size. Of the 16 classical barriers on the curves, 8 were under 0.1 eV, and the rest were 0.12 to 2.3 eV. So a high barrier or a small cross-section here doesn't show that the real capture is slow."}, "known_error": "A random sample, of 69 levels of 25 defects, was repeated in HSE06 in a cell about twice as large, at one k-point. In gaps over 2 eV the levels moved by 0.3% of the gap on average, the relaxation energies by 1.5% of their mean and the barriers by 5% of theirs. In narrower gaps those were 1.3%, 7% and 27%, the last mostly in a few cases. Cross-sections typically moved under twofold, but at worst by over 10⁵ (in Ge). By the later, fuller set of those repeats, about one in nine distances between the minima, and one in seven Huang–Rhys factors, moved by 10% or more. Searching 26 crossings in all coordinates changed their barriers by about 20% of their mean, and lowered 5 by over 0.1 eV. In a small cell, VASP's HSE06 repeated 172 sums of the two relaxation energies to 0.3% of their mean in the wider gaps, and to 0.5% in the narrower. In one more it ended in another electronic state, and was 55% higher. A barrier that rests on an extended curve is rough. Searching 61 defects again, with three times the random moves, found a lower state at 7 of their 183 stable charges (4%).", "definitions": "Q is the mass-weighted distance along the straight line from the higher charge's minimum (x = 0) to the lower's (x = 1). A charge's relaxation energy is its energy at the other's structure above its own minimum. Its phonon energy is from the cell's curvature along Q about that minimum, and its Huang–Rhys factor counts the phonons in its relaxation. A barrier on the curves is the least classical energy at which the two states meet, with the carrier at its band's edge. Tunnelling or a crossing off the line can make a real activation energy far lower, and a repulsive centre's field adds to it. Marcus's is (released − λ)²/4λ, for the mean relaxation energy λ, where the two are within twofold. A capture is inverted if it releases more than the final charge's relaxation energy. Light's energies are vertical ones, between the level and that band's edge. They're given where they lie in the gap and both charges keep the carrier on the defect, and don't show that it glows. A width is at half height, for a Gaussian. It takes one vibration along the line for all those in the cell, and so is narrower than they would give wherever soft and stiff ones both take part. A cross-section is for direct capture by many phonons alone, into one final structure, and is the coefficient over √(3kT/m), with the density-of-states mass. It leaves out capture through excited or hydrogen-like states, other vibrations, Auger capture and light, so a real one can be far larger. The carrier is taken to be in its band, though many oxides trap holes by themselves. A host's atom between the sites, with an empty site beside it, has sometimes just swung aside by about 1 Å, with its bonds whole. A small v is a vacancy.", "notes_with_values_in_HSE06_unless_they_name_another_method": ["Some of these results are doubtful; see the notes after them."], "band_gap_eV": {"HSE06": 7.24, "DD-r²SCAN": 8.59, "HISS": 8.21, "r²SCAN": 5.99}, "level_above_valence_band_eV": {"HSE06": 6.11, "DD-r²SCAN": 6.84, "HISS": 6.89, "r²SCAN": 5.1}, "distance_between_the_minima_u½Å": {"HSE06": 3.55, "DD-r²SCAN": 3.57, "HISS": 3.59, "r²SCAN": 3.54}, "longest_move_of_an_atom_Å": {"HSE06": 0.78, "DD-r²SCAN": 0.73, "HISS": 0.72, "r²SCAN": 0.78}, "part_of_each_relaxation_energy_from_ions_beyond_the_cell_eV": 0.31, "states": [{"charge": 1, "net_spin_μB": 0, "structure_in_HSE06": "One H lies between the sites, with 1 O at 0.99 Å.", "relaxation_energy_eV": {"HSE06": 4.65, "DD-r²SCAN": 4.82, "HISS": 5.01, "r²SCAN": 4.32}, "phonon_energy_meV": {"HSE06": 95, "DD-r²SCAN": 100, "HISS": 100, "r²SCAN": 94}, "Huang_Rhys_factor": {"HSE06": 49.0, "DD-r²SCAN": 48.0, "HISS": 50.0, "r²SCAN": 46.0}}, {"charge": 0, "net_spin_μB": 1, "structure_in_HSE06": "One H lies between the sites, with 4 O at 1.91 to 2.05 Å and 2 Si at 1.92 Å.", "relaxation_is_a_rough_one_from_an_extended_curve_in": "HSE06 and r²SCAN", "relaxation_energy_eV": {"HSE06": 3.41, "DD-r²SCAN": 1.4, "HISS": 1.3, "r²SCAN": 3.17}, "phonon_energy_meV": {"HSE06": 44, "DD-r²SCAN": 44, "HISS": 45, "r²SCAN": 43}, "Huang_Rhys_factor": {"HSE06": 74.0, "DD-r²SCAN": 28.0, "HISS": 26.0, "r²SCAN": 69.0}}], "electron_capture": {"reaction": "H_i(+1) + e⁻ → H_i(0)", "centre": "attractive", "energy_released_eV": {"HSE06": 1.14, "DD-r²SCAN": 1.74, "HISS": 1.31, "r²SCAN": 0.9}, "barrier_rests_on_an_extended_curve_in": "HSE06, DD-r²SCAN, HISS and r²SCAN", "barrier_on_the_curves_eV": {"HSE06": "0.4 to 0.7, by where the extension begins"}, "Marcus's_barrier_eV": {"HSE06": 0.52, "r²SCAN": 0.54}, "emitted_light_eV": {"DD-r²SCAN": 0.34}, "absorbed_light_that_frees_the_carrier_eV": {"HSE06": 5.79, "DD-r²SCAN": 6.56, "HISS": 6.32, "r²SCAN": 5.21}, "doubts_on_the_cross_section": "An attractive centre often captures much faster through its hydrogen-like states.", "direct_multiphonon_cross_section_at_300_K_cm²": {"DD-r²SCAN": 4.7e-19, "HISS": 7.2e-22, "r²SCAN": 2.8e-23}, "its_range_among_the_hybrids_in_decades": 2.8, "in_HSE06": {"coupling_eV_per_u½Å": 0.034, "coupling_taken_at": "H_i(0)", "Sommerfeld_factor_at_300_K": 23.0}}, "hole_capture": {"reaction": "H_i(0) + h⁺ → H_i(+1)", "centre": "neutral", "energy_released_eV": {"HSE06": 6.11, "DD-r²SCAN": 6.84, "HISS": 6.89, "r²SCAN": 5.1}, "barrier_on_the_curves_eV": {"DD-r²SCAN": "not found, as the level stops moving", "HISS": "not found, as the level stops moving"}, "Marcus's_barrier_eV": {"HSE06": 0.27, "r²SCAN": 0.12}, "emitted_light_eV": {"HSE06": 1.45, "DD-r²SCAN": 2.03, "HISS": 1.89, "r²SCAN": 0.78}, "its_width_at_0_K_eV": {"HSE06": 0.7, "DD-r²SCAN": 0.71, "HISS": 0.73}, "absorbed_light_that_frees_the_carrier_eV": {"DD-r²SCAN": 8.25, "HISS": 8.2}, "doubts_on_the_cross_section": "In r²SCAN the curves cross close to the minimum at which the coupling was taken, where a coupling that is linear in the move vanishes, so the cross-section may be off tenfold or more, mostly by being too small.", "direct_multiphonon_cross_section_at_300_K_cm²": {"HSE06": 1.1e-19, "r²SCAN": 3.4e-17}, "in_HSE06": {"coupling_eV_per_u½Å": 0.031, "coupling_taken_at": "H_i(0)", "Sommerfeld_factor_at_300_K": 1.0, "coefficient_at_300_K_cm³_per_s": 6.7e-13, "cross_section_cm²": {"150 K": 4.2e-20, "450 K": 3.8e-19}, "its_activation_energy_near_300_K_eV": 0.06}}, "agreement_between_methods": {"the_level_lies": {"in the gap's upper half": "HSE06, DD-r²SCAN, HISS and r²SCAN"}, "the_electron's_capture_is": {"not inverted": "HSE06 and r²SCAN", "inverted": "DD-r²SCAN and HISS"}, "the_hole's_capture_is": {"inverted": "HSE06, DD-r²SCAN, HISS and r²SCAN"}, "range_of_λ_among_the_hybrids_as_percent_of_its_mean": 27}, "atoms_in_HSE06": {"orbital_that_takes_the_carrier": "By Löwdin's projections at x = 0.43 and one k-point, which can make like atoms differ, it has 42% on H1 (mostly s), 17% on O1 (mostly p), 7% on O2 (mostly p) and 7% on Hf1 (mostly d), and 1% on the half of the atoms that is furthest from the defect.", "bonds_and_near_distances_that_change_most_Å_from_+1_to_0": ["O1–H1 0.989 → 1.909", "Hf1–H1 2.539 → 3.204", "Hf2–O1 2.490 → 2.289", "O1–Hf1 2.298 → 2.123", "O7–Hf3 2.329 → 2.245", "Hf1–O8 2.035 → 2.112"], "columns": "atom | place at x = 0, in Å from the defect's middle | move to x = 1, in Å | moments at x = 0 and 1, in μB | Bader charges likewise", "nearest_atoms": ["H1 | 0.00 0.00 0.00 | 0.68 -0.36 0.12 | 0.00 0.37 | 0.64 -0.06", "O1 | 0.12 0.98 -0.08 | -0.01 0.46 -0.13 | 0.00 0.12 | -1.47 -1.51", "O2 | 0.14 -1.84 0.42 | -0.02 -0.31 0.03 | 0.00 0.12 | -1.55 -1.51", "Si1 | 1.47 1.27 0.93 | -0.13 0.01 -0.06 | 0.00 0.07 | 3.30 3.29", "O3 | 1.38 -0.78 -1.71 | -0.03 -0.03 -0.05 | 0.00 0.07 | -1.54 -1.53", "O4 | -1.95 -0.77 -1.04 | 0.03 -0.03 0.01 | 0.00 0.00 | -1.54 -1.54", "O5 | -1.99 0.07 1.28 | 0.08 0.00 0.00 | 0.00 0.00 | -1.54 -1.54", "O6 | 1.46 0.06 1.99 | -0.10 0.03 0.01 | 0.00 0.07 | -1.54 -1.53", "Si2 | 1.37 -2.00 -0.64 | -0.03 0.01 0.01 | 0.00 0.07 | 3.30 3.29", "Hf1 | -2.08 1.31 -0.63 | 0.12 -0.01 0.00 | 0.00 0.01 | 2.84 2.85", "Hf2 | 1.39 1.28 -2.20 | -0.05 0.02 0.06 | 0.00 0.01 | 2.85 2.85", "O7 | 1.29 3.31 -1.67 | 0.07 0.06 -0.05 | 0.00 0.00 | -1.54 -1.53", "O8 | -4.07 1.29 -0.21 | 0.04 -0.01 0.01 | 0.00 0.00 | -1.52 -1.54", "Hf3 | 1.34 4.58 -3.62 | 0.01 0.00 0.00 | 0.00 0.00 | 2.85 2.85", "Hf4 | -1.94 7.87 -0.62 | -0.01 0.00 0.00 | 0.00 0.00 | 2.85 2.85"]}, "curves_in_HSE06": {"columns": "x | Q in u½Å | the cell's energy in eV above its own minimum, of H_i(+1) | of H_i(0). Brackets mark a point that the curve leaves out, as one charge's electrons are changing their state there or before it, and a dash one that wasn't obtained.", "points": ["-0.40 | -1.41 | 2.526 | (3.501)", "-0.29 | -1.03 | 1.386 | (2.359)", "-0.19 | -0.69 | 0.611 | (1.578)", "-0.11 | -0.39 | 0.192 | (1.152)", "0.00 | 0.00 | 0.000 | (0.943)", "0.14 | 0.51 | 0.252 | (1.138)", "0.29 | 1.02 | 0.851 | (1.348)", "0.43 | 1.52 | 1.601 | 1.032", "0.57 | 2.03 | 2.373 | 0.591", "0.71 | 2.54 | 3.100 | 0.255", "0.86 | 3.05 | 3.758 | 0.061", "1.00 | 3.55 | 4.350 | 0.000", "1.21 | 4.31 | 5.150 | 0.126", "1.47 | 5.23 | 6.061 | 0.587", "1.74 | 6.17 | 7.047 | 1.392", "2.02 | 7.16 | 8.214 | 2.590"]}, "host_crystal": {"primitive_cell_Å": ["3.2906 3.2906 2.9854", "-3.2906 -3.2906 2.9854", "3.2906 -3.2906 -2.9854"], "supercell_matrix": [[3, 1, 1], [-1, 0, 2], [-2, -3, -2]], "nearest_image_Å": 13.7, "means_over_directions_in_r²SCAN": {"optical_permittivity": 3.72, "static_permittivity": 11.6, "mean_longitudinal_optical_phonon_meV": 95}, "masses_of_one_band_and_valley_in_HSE06": {"electron": {"density_of_states": 6.1, "harmonic_mean": 2.6}, "hole": {"density_of_states": 3.6, "harmonic_mean": 2.3}}}, "notes_on_the_results": {"notes_with_values_in_HSE06_unless_they_name_another_method": ["H_i(0) is never the lowest charge (a negative U), by at least 1.35 eV: +1 and -1 are equal at 4.75 eV from the valence band's edge.", "When the lowest H_i(+1) was given an electron, it relaxed to a state 0.54 eV above the lowest H_i(0).", "In HSE06, DD-r²SCAN, HISS and r²SCAN the carrier changes its orbital on the defect between the minima. The curves keep to one orbital, so barriers beyond that change are less sure.", "In HSE06, DD-r²SCAN, HISS and r²SCAN an atom moves by over 0.6 Å, so one straight vibration describes the change only roughly.", "In DD-r²SCAN and HISS the level stops moving along the line before it reaches the valence band. An excited state, which an extended curve may follow, or other motions could still take it there, so this doesn't show that holes are captured slowly."]}, "run_times": ["HSE06 relaxation and search for lower electronic states in our DFT code, 4 runs (181 atoms): 26 to 57 s each on one H200.", "HSE06 in our DFT code: both charges' relaxations, the points of both curves, and the searches for lower electronic states (181 atoms): 302 s on one H200.", "HSE06 relaxation of the perfect supercell, and band edges in the primitive cell, in our DFT code (180 atoms): 23 s on one H200.", "HSE06 electron–phonon couplings with the band edges in our DFT code (181 atoms): 261 s on one H200.", "DD-r²SCAN in our DFT code: both charges' relaxations, the points of both curves, and the searches for lower electronic states (181 atoms): 387 s on one H200.", "DD-r²SCAN relaxation of the perfect supercell, and band edges in the primitive cell, in our DFT code (180 atoms): 21 s on one H200.", "HISS in our DFT code: both charges' relaxations, the points of both curves, and the searches for lower electronic states (181 atoms): 430 s on one H200.", "HISS relaxation of the perfect supercell, and band edges in the primitive cell, in our DFT code (180 atoms): 57 s on one H200.", "r²SCAN in our DFT code: both charges' relaxations, the points of both curves, and the searches for lower electronic states (181 atoms): 1,361 s on 32 vCPUs (AMD EPYC).", "r²SCAN relaxation of the perfect supercell, and band edges in the primitive cell, in our DFT code (180 atoms): 29 s on 32 vCPUs (AMD EPYC)."]}